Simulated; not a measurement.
{"formula": "BaSiF", "space_group": "R-3m", "property": "elastic stiffness", "method": {"name": "r²SCAN, from the stresses under strains of about 1% with the atoms relaxed, at 0 K", "program": "dft", "known_error": "In our tests of r²SCAN on semiconductors and insulators without moments, the bulk modulus was typically 6% from the measured one (167 crystals), and the shear modulus 4%, mostly too high (57). The strained cells have tetrahedra with Blöchl's correction."}, "notes": ["The constants are the independent ones, in Voigt's notation, with x along a and y in the plane of a and b.", "The first three moduli are a polycrystal's, as Hill's means of Reuss's and Voigt's bounds, and they give the sound speeds and the Debye temperature. The hydrostatic bulk modulus is a single crystal's, in the limit of zero pressure. The minimum conductivity is Cahill's estimate of what vibrations alone would carry in the same solid fully disordered, at high temperature, and isn't the crystal's.", "An elastically stable crystal can still have unstable vibrations."], "caution": "The crystal's structure or ground state is in some doubt; see the notes after the results.", "values": {"bulk_modulus_GPa": 56.0, "shear_modulus_GPa": 32.3, "young_modulus_GPa": 81.3, "poisson_ratio": 0.26, "elastically_stable": true, "elastic_constants_GPa": {"C11": 99.1, "C12": 40.0, "C13": 31.5, "C33": 100, "C44": 36.9, "C14": 9.9}, "density_g_per_cm3": 4.43, "hydrostatic_bulk_modulus_GPa": 56.0, "bulk_modulus_bounds_GPa": [56.0, 56.0], "shear_modulus_bounds_GPa": [30.9, 33.7], "universal_anisotropy_index": 0.45, "bulk_over_shear_modulus": 1.73, "young_moduli_along_x_y_z_GPa": [74.1, 74.1, 85.8], "linear_compressibilities_along_x_y_z_per_TPa": [5.75, 5.75, 6.37], "longitudinal_sound_speed_km_per_s": 4.73, "transverse_sound_speed_km_per_s": 2.7, "mean_sound_speed_km_per_s": 3.0, "debye_temperature_K": 314, "minimum_lattice_thermal_conductivity_W_per_m_K": 0.7}, "structure": {"cell": {"a": 4.173, "c": 27.485}, "sites": [["Ba", "6c", 0, 0, 0.0986], ["Si", "6c", 0, 0, 0.3482], ["F", "6c", 0, 0, 0.197]], "relaxed_in": "r²SCAN", "starting_structure": "a calculated one from the Alexandria database"}, "ground_state": {"method": "r²SCAN", "program": "dft", "energy_above_hull_meV_per_atom": 78, "magnetic_order": "none"}, "notes_on_the_results": {"notes": ["The remaining notes are on the crystal's structure and ground state.", "In r²SCAN, a gap as narrow as this crystal's is often half the real one, or less."]}, "run_times": {"this_property": ["r²SCAN relaxation in a fixed cell for the elastic constants, 4 runs (6 atoms, 16×16×16 k-mesh): from 49 s to 61 s (both of those: 4 steps) on 16 vCPUs (Intel Xeon), summing to 3.7 min."]}}